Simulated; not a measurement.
{"formula": "C14H10N6S4Zn", "space_group": "P2_12_12", "property": "point defect", "of": {"defect": "Si on N's site", "site": ["N", "4c", 0.1705, 0.2893, 0.9375]}, "method": {"name": "HSE06 supercell at one k-point, with the atoms held where r²SCAN+rVV10 left them after a search in PBEsol, and corrected for its size", "program": "VASP 6.6.1, with our DFT code for the band gap and the permittivities, and pydefect 0.10.1 for the correction"}, "notes": ["Charges from +1 to −1 were calculated, in a supercell of 140 atoms whose images lie 10.8 Å apart. There, at one mean-value k-point, away from Γ, VASP relaxed 13 defect structures with PBEsol, and then, with r²SCAN+rVV10, the best at each charge that the defect held. A relaxation stops, often at its first step in the second functional, once it is predicted to gain under 4 meV more in the first or 8 meV in the second, and that gain is counted. One that runs out of steps may have up to 50 meV left. The size correction (after Kumagai and Oba) uses a static permittivity of 5.1 to 5.4 by axis. Of three sites it is on the one that is lowest at a charge of −1, by 1.49 and 1.60 eV in PBEsol. Its other charges were started only there, and on another site its levels may differ.", "Only the nearest neighbours are listed, so longer bonds may be left out."], "caution": "Some of these results are doubtful; see the notes after them.", "values": {"host_band_gap_eV": 2.63, "stable_charges": null, "transition_levels": [{"charges": "+1/-1", "above_valence_band_eV": null, "below_conduction_band_eV": null}]}, "structure": {"cell": {"a": 12.85, "b": 12.652, "c": 5.391}, "sites": [["Zn", "2a", 0, 0, 0.1842], ["C", "4c", 0.0343, 0.3807, 0.132], ["C", "4c", 0.0365, 0.4551, 0.9413], ["C", "4c", 0.0817, 0.8233, 0.8363], ["C", "4c", 0.1022, 0.2967, 0.1247], ["C", "4c", 0.109, 0.4448, 0.7505], ["C", "4c", 0.17, 0.0547, 0.5684], ["C", "4c", 0.1766, 0.3604, 0.7536], ["N", "4c", 0.047, 0.8834, 0.9802], ["N", "4c", 0.1107, 0.0511, 0.4029], ["N", "4c", 0.1705, 0.2893, 0.9375], ["H", "4c", 0.0225, 0.6151, 0.2801], ["H", "4c", 0.1033, 0.2334, 0.2596], ["H", "4c", 0.1153, 0.5029, 0.6039], ["H", "4c", 0.217, 0.2228, 0.9279], ["H", "4c", 0.2362, 0.3465, 0.6144], ["S", "4c", 0.1294, 0.7381, 0.6433], ["S", "4c", 0.2468, 0.5581, 0.206]], "relaxed_in": "r²SCAN+rVV10", "starting_structure": "a measured one from the Crystallography Open Database"}, "ground_state": {"method": "r²SCAN+rVV10", "program": "our DFT code", "energy_above_hull_meV_per_atom": 227, "magnetic_order": "none"}, "notes_on_the_results": {"notes": ["VASP then ran HSE06 on two of the defect's structures and on the perfect cell, with the atoms held. Those are the states that were stable in r²SCAN or might become so, and the hybrid hasn't tested any other charge. The valence-band top is the perfect cell's highest level, moved by r²SCAN's step from its k-point to the true top, and the gap of 2.6 eV is HSE06's by our DFT code.", "The study in r²SCAN has these doubts. At a charge of −1, but for the move of the conduction-band bottom to HSE06's, electrons are bound hardly more deeply than in the perfect crystal, if at all, and may lie on the host. So that charge isn't counted. Whether a charge more negative than +1 is stable isn't known, since that turns on an energy that this method can't give. The hybrid ran only on its structures, so a level beside a charge of −1 isn't settled here either.", "As the Fermi level rises through the gap, the defect's charge seems to go from +1 to −1. (+1/−1) isn't settled: at a charge of 0, the search for a trapped electron found only one that has at most a quarter of its orbital on any one atom, and whose depth this method can't give. Whatever that state's energy, the charges +1 and −1 cross 2.36 eV above the valence-band top and 0.28 eV below the conduction-band bottom, so the donor level is at least that deep. The charge of −1 may not be stable at all, since the state at a charge of 0 may lie lower.", "Counting from the valence-band top, the study from r²SCAN+rVV10's energies, in the same gap, has (+1/−1) unsettled at 2.17 eV. Not all of that study's levels are settled.", "At a charge of −1, it has 1 H at 1.46 Å and 1 C at 1.78 Å, where N had 1 H at 1.03 Å and 1 C at 1.34 Å, and lies 0.9 Å off the site, and 2 H atoms have moved 1.3 to 1.4 Å away from the defect's site. At a charge of +1, it has 1 N at 1.79 Å and 2 C at 1.83 Å, where N had 1 H at 1.03 Å and 2 C at 1.34 Å (of which 1 H is now 2.41 Å away), and lies 1.0 Å off the site, and one H atom has moved 2.4 Å off its site.", "HSE06 often makes so wide a gap too narrow, by a few tenths of an eV or, in the widest, by over 2 eV, so levels may lie further from one edge or both than is given, and one just inside the true gap may be missed.", "The remaining notes are on the crystal's structure and ground state.", "In our tests on crystals of molecules, so narrow a gap in r²SCAN+rVV10 was typically 25 to 40% narrower than HSE06's, which may itself be too narrow."], "on_the_method": {"known_error": "Only two deep acceptors' levels were checked, which were 0.06 and 0.13 eV deeper than measured."}}, "run_times": {"this_property": ["Our DFT code, r²SCAN single point, 2 runs (70 atoms): 8 s (12 k-points) and 15 s (40 k-points) on 16 vCPUs (AMD EPYC).", "Our DFT code, r²SCAN single point with band energies, 3 runs (70 atoms): from 13 s (12 k-points, bands at 17 k-points) to 38 s (12 k-points, bands at 52 k-points) on 16 vCPUs (AMD EPYC), summing to 68 s.", "Our DFT code, HSE06 single point with band energies (70 atoms, 8 k-points, bands at 1 k-point): 3.1 min on 32 vCPUs (Intel Xeon).", "Our DFT code, r²SCAN DFPT Γ-point phonons, permittivity and Born charges with their ground state (70 atoms, 24 k-points, further k-points of its own for the field's response): 5.0 min on 16 vCPUs (AMD EPYC).", "pydefect, finite-size charge corrections, 19 runs: 2 to 6 s each on 4 vCPUs, summing to 55 s.", "Its runs, timed or not, include those on the perfect crystal, and the semilocal search for the defect's structures."]}}